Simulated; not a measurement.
{"formula": "Nb4MoSi3", "space_group": "I4/mcm", "property": "optical response and colour of a metal", "method": {"name": "r²SCAN", "program": "dft", "known_error": "In our tests on 21 metals, its reflectance near 633 nm missed the measured one by 4 percentage points in the median, but by 19 to 28 in copper, TiN and AuAl₂, and in an earlier test by 38 in VN."}, "notes": ["The spectrum is that of independent particles, without local fields or spin–orbit coupling. The free electrons' damping isn't calculated, but taken as 0.1 eV. The transitions between bands are smeared by 0.1 eV, and their lifetimes, which would smooth peaks and dips, are left out.", "A reflectance is a flat surface's at normal incidence, and the colour is that of its mirror reflection in daylight. They and ε are means over polarisations. The film is free-standing and has that mean ε, and the sunlight is AM1.5G. The sphere is far smaller than the wavelength, and a value for a range is a mean over photon energy.", "The lowest plasmon is taken as the first energy at which ε₁ rises through zero with an ε₂ under 2, or under 5 if that zero is sharp. The strongest peak of energy loss can lie far higher. Over 8 eV ε₁ often grazes zero, so the plasmon can be many eV wide, and another zero could have counted. Its energy hasn't been tested against measurement."], "values": {"unscreened_plasma_energy_of_free_electrons_eV": 3.1, "least_unscreened_plasma_energy_over_polarisations_eV": 2.72, "polarisation_of_plasmon_and_onset": "along c", "lowest_plasmon_eV": 20.67, "interband_onset_eV": null, "reflectance_percent": {"450 nm": 53, "550 nm": 56, "633 nm": 57, "650 nm": 58}, "permittivity_at_633_nm": {"ε1": 0.63, "ε2": 25}, "interband_ε2": {"0.5 eV": 68, "0.75 eV": 48, "1 eV": 43, "1.25 eV": 34, "1.5 eV": 39, "2 eV": 25, "3 eV": 17, "5 eV": 12}, "colour_CIELAB": {"L*": 80, "a*": 1, "b*": 3, "C*": 3}, "sunlight_absorbed_by_an_opaque_piece_percent": 41, "daylight_through_a_10_nm_film_percent": 19, "width_of_hyperbolic_range_eV": 0.0, "absorption_of_a_small_sphere_in_water_um2_per_um3": {"400 to 700 nm": 12, "700 to 1350 nm": 3.7}, "mean_interband_ε2_from_800_to_2500_nm": 44}, "structure": {"cell": {"a": 9.965, "c": 5.029}, "sites": [["Nb", "16k", 0.0786, 0.2199, 0], ["Mo", "4b", 0, 0.5, 0.25], ["Si", "4a", 0, 0, 0.25], ["Si", "8h", 0.161, 0.661, 0]], "relaxed_in": "r²SCAN", "starting_structure": "a guess, made by putting other elements into another crystal's structure, and relaxing or resizing it with learned potentials"}, "ground_state": {"method": "r²SCAN", "program": "dft", "energy_above_hull_meV_per_atom": 10, "magnetic_order": "none"}, "notes_on_the_results": {"notes": ["The free electrons' plasma energy is 3.10 eV (2.7 across c and 3.7 along c). The plasmon is given for light polarised along c, where the crystal conducts best. That polarisation's ε₁ first rises through zero at 1.29 eV, but with an ε₂ of 26 that is too damped to count as a plasmon. The lowest zero that is sharp, or has little loss, is the plasmon at 20.67 eV.", "Up to 8 eV, the mean ε₂ of the transitions between bands has a local peak of 11 at 6.9 eV. For light polarised along c, the ε₂ of the transitions between bands is already over 1 at 0.3 eV, the lowest energy that is looked at, so no onset is given. A clear window, in which it stays under 1 just above the plasmon, is looked for only where the plasmon lies under 5 eV.", "At 633 nm, by axis, ε is −1.3 + 26i across c and 4.4 + 23i along c. Depending on the polarisation, it reflects 59% across c and 53% along c, a contrast of 5 points by the unrounded values.", "The absorption of a small sphere of it in water has no strong, clear peak between 0.5 and 5 eV, but rises to 44 μm² per μm³ by 5 eV. The sphere's plasmon needs ε₁ near −3.5 and a small ε₂.", "From 1.61 eV to 2.52 eV, ε₁ is negative for one polarisation and positive for another, and that is the widest of several such stretches. But to count as hyperbolic it has to be larger in size than ε₂ in both, and no such range is 0.05 eV wide. Within that stretch it comes nearest at 1.70 eV, where ε is −4.6 + 37i across c and 3.6 + 29i along c."]}, "run_times": {"this_property": ["r²SCAN single point with independent-particle optics (16 atoms, 320 k-points, 80-point k-mesh for the optics, 206 bands, k·p interpolation between the k-points): 1.8 min on 4 vCPUs (AMD EPYC)."]}}